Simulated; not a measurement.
{"formula": "LiCe5S8", "space_group": "I-4", "property": "orbital make-up of the electronic states", "method": {"name": "r²SCAN, with Löwdin's projections of the states", "program": "our DFT code", "known_error": "In our tests on 61 crystals, our DFT code and VASP agreed within 0.05 eV on a centre and 1 point on a share nine times in ten, but another choice of orbitals often changes a share by 10 to 60% of itself, and typically moves a centre by 0.1 eV, or by 0.3 for an early metal's d and 0.7 for a metal's p."}, "notes": ["Our DFT code projects the states on free atoms' orbitals, made orthogonal by Löwdin's method, and our own script averages over energy, so counts and shares are approximate.", "A shell's centre is the mean energy of the middle 80% of its filled states, over all its element's atoms, and its marks are the means around their 10% and 90% points. Its count includes its share of the bonds, so a formally empty shell has one too.", "Energies are from the valence-band top, and states are counted down to −12 eV, or −17 for Ce 5d and S 3p. A shell may have gaps between its marks, so its centre is a mean and needn't be a level. Weight in a distant band can pull a mark far out, and the centre too.", "The shares of the highest filled and the lowest empty state are means over any states that are degenerate with them. Those within 0.3 eV can differ, since a flatter band nearby can outweigh that state.", "The rest of the states lies in shells that aren't named, such as most elements' outer s, or in no orbital, as between the atoms. Most metals' empty p shells aren't projected on, so their neighbours' counts and shares take in part of that weight.", "The d shell of Ce is wide enough to take in part of the neighbours' states, so its weight in the filled states can be too high.", "These states are calculated without spin–orbit coupling, which would split Ce 4f.", "The remaining notes are on the crystal's structure and ground state.", "r²SCAN leaves the 4f electron of trivalent Ce at the Fermi level, which can make an insulator a metal. A partly filled 4f shell has several states in r²SCAN, and a calculation can end in one that is up to 0.1 eV per atom above the lowest.", "Beside the open 4f shell of trivalent Ce, Eu or Yb, the gap in r²SCAN usually opens at the 4f levels, and was 4 to 8 times too narrow in our tests on five oxides.", "r²SCAN can choose the wrong magnetic order, or give one to a crystal that really has none."], "caution": "The crystal's structure or ground state is in some doubt; see the notes after the results.", "values": {"filled_shells": {"Ce 5d": {"electrons_per_atom": 1.7, "centre_eV": null, "lower_mark_eV": null, "upper_mark_eV": -2.2}, "Ce 4f": {"electrons_per_atom": 1.2, "centre_eV": -0.3, "lower_mark_eV": -2.5, "upper_mark_eV": 0.0}, "S 3p": {"electrons_per_atom": 4.6, "centre_eV": -3.16, "lower_mark_eV": -4.5, "upper_mark_eV": -1.9}}, "shares_within_0.3_eV_of_the_valence_band_top_percent": {"Ce 4f": 98, "Ce 5d": 1, "S 3p": 1}, "shares_within_0.3_eV_of_the_conduction_band_bottom_percent": {"Ce 4f": 89, "Ce 5d": 8, "S 3p": 1, "the rest": 1}, "shares_of_the_highest_filled_state_percent": {"Ce 4f": 98, "S 3p": 2}, "shares_of_the_lowest_empty_state_percent": {"Ce 4f": 71, "Ce 5d": 25, "S 3p": 2, "the rest": 3}, "other_spins_edge_below_the_valence_band_top_eV": 1.44, "other_spins_edge_above_the_conduction_band_bottom_eV": 0.17, "top_and_bottom_have_opposite_spins": false}, "structure": {"cell": {"a": 8.596, "c": 8.683}, "sites": [["Li", "2a", 0, 0, 0], ["Ce", "2c", 0, 0.5, 0.25], ["Ce", "8g", 0.1301, 0.2521, 0.6302], ["S", "8g", 0.0691, 0.3182, 0.9517], ["S", "8g", 0.075, 0.1819, 0.314]], "relaxed_in": "r²SCAN", "starting_structure": "a calculated one, made by putting other elements into a structure from the Materials Project or the Crystallography Open Database and relaxing it with the learned potential PET-OMat"}, "ground_state": {"method": "r²SCAN", "program": "our DFT code", "energy_above_hull_meV_per_atom": 15, "magnetic_order": "ferromagnetic", "kind_of_order_is_decided_in_this_method": false}, "notes_on_the_results": {"notes": ["Part of Ce 5d lies far down, among the s bands, which pull its lower mark down to −12.5 eV, and can pull its centre too, which comes out at −4.42 eV, so neither is given as a value.", "The remaining notes are on the crystal's structure and ground state.", "The magnetic order is undecided, since the lowest states are too close to rank with confidence.", "The magnetic order is in doubt, since the runs that ranked the orders may have filled the orbitals differently."]}, "run_times": {"this_property": ["Our DFT code, r²SCAN single point with density of states (14 atoms, 5×5×5 k-mesh, 9×9×9 k-mesh for the density of states, spin-polarised): 4.5 min on 16 vCPUs (Intel Xeon)."]}}